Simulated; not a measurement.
{"formula": "MgCdTe2", "space_group": "Pmc2_1", "property": "pair of antisites", "of": {"defect": "Cd and Mg on each other's sites", "charge": 0}, "method": {"name": "r²SCAN+rVV10 supercell, relaxed in a fixed cell", "program": "dft", "known_error": "It wasn't checked against measurement; in our tests larger cells changed it by up to 0.52 eV, and may change it by more where the two atoms aren't neighbours or leave their sites."}, "notes": ["Two nearby atoms of unlike elements, from among Cd, Mg and Te, were exchanged in a supercell of 64 atoms that repeats every 14.2 Å, and all atoms were relaxed in the fixed cell.", "Only the neutral defect was calculated, though in a crystal with a gap a charged one may cost less.", "An element's sites are numbered in the order in which the structure lists them.", "The values leave out spin–orbit coupling.", "The remaining notes are on the crystal's structure and ground state.", "The gap in r²SCAN+rVV10 is typically 20 to 30% too narrow, by our tests.", "With spin–orbit coupling a gap in r²SCAN+rVV10 is usually too narrow, so it needn't be nearer the real one than the gap without."], "values": {"energy_to_exchange_two_nearby_atoms_eV": 0.0}, "structure": {"cell": {"a": 4.588, "b": 7.908, "c": 7.498}, "sites": [["Mg", "2a", 0, 0.1665, 0], ["Cd", "2b", 0.5, 0.3332, 0.4986], ["Te", "2a", 0, 0.1639, 0.6283], ["Te", "2b", 0.5, 0.3293, 0.1211]], "relaxed_in": "r²SCAN+rVV10", "starting_structure": "a calculated one from the Alexandria database"}, "ground_state": {"method": "r²SCAN+rVV10", "program": "dft", "energy_above_hull_meV_per_atom": 4, "magnetic_order": "none"}, "notes_on_the_results": {"notes": ["The cheapest pair that stays exchanged is Cd–Mg (4.60 Å), whose exchange takes 0.00 eV.", "The mean distance to the atoms that were nearest to each site goes from 2.83 to 2.79 Å with Mg on Cd's site (4 Te) and from 2.78 to 2.82 Å with Cd on Mg's site (4 Te).", "The crystal's gap in r²SCAN+rVV10 is 2.07 eV, and the swap leaves no level deep in it, and no free electrons or holes.", "A learned potential (PET-OMat) gave DFT its first guesses, and found no other low minimum by pushing the atoms around this pair, leaving aside any in which it goes back. Also relaxed: Cd–Mg (4.57 Å), at the same energy; Cd–Mg (4.58 Å), at the same energy; Mg–Te2 (5.41 Å), 6.74 eV higher; Mg–Te2 (5.36 Å), 7.21 eV higher. Mg–Te2 (2.78 Å) doesn't count, since on relaxing one of the two atoms goes back to its own site. Further pairs were relaxed only with that potential, which puts Cd–Te1 (2.83 Å), Cd–Te2 (2.82 Å) and Mg–Te1 (2.78 Å) higher, though it can misrank them."]}, "run_times": {"this_property": ["The learned potential PET-OMat, relaxations of a supercell with an antisite pair, 2 runs (64 atoms): 51 s (7 defect positions) and 1.9 min (2 defect positions) on 16 vCPUs.", "r²SCAN+rVV10 relaxation in a fixed cell, 8 runs (64 atoms, 4 k-points): from 35 s (4 steps) to 4.3 min (36 steps) on 16 vCPUs (AMD EPYC), summing to 14 min.", "r²SCAN+rVV10 single point, 16 runs (64 atoms): from 51 s (2×2×2 k-mesh) to 88 s (4 k-points, spin-polarised) on 16 vCPUs (AMD EPYC), summing to 18 min.", "r²SCAN+rVV10 single point, 2 runs (8 atoms): 14 s (32 k-points) and 18 s (64 k-points) on 4 vCPUs (AMD EPYC).", "Together these used 9.3 vCPU-hours.", "Its runs, timed or not, include those on the perfect crystal."]}}